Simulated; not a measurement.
{"property": "hyperfine couplings of a paramagnetic defect, as ESR and ENDOR would see them", "host": "quartz-type GeO₂", "formula": "GeO2", "defect": "Al on a site of Ge next to F on a site of O", "symbol": "Al_Ge–F_O", "charge": -1, "spin_S": "1/2", "method": "Every coupling is calculated by DFT, and not measured, in the plane-wave PAW program VASP 6.6.1 (a patched build), with the tensors as in Szász, Hornos, Marsman and Gali (Phys. Rev. B 88, 075202). Each is under its method's name: the screened hybrid HSE06; DD-PBE0, an unscreened hybrid with a share of 1/ε∞ = 0.339 of exact exchange (with ε∞ from r²SCAN in our DFT code); the meta-GGA r²SCAN; or the GGA PBEsol. With less exact exchange a trapped carrier tends to spread further. The cell has 126 sites, on r²SCAN's lattice from our DFT code, with the Γ point alone, a cutoff of 400 eV and the PAW files Al_GW, F, Ge_d_GW and O. The starting structure and the spin came from an earlier search over sites, shapes and spins, in r²SCAN and HSE06 in our DFT code. HSE06 relaxed it at that spin, aiming at forces under 0.05 eV/Å. Each method was then made self-consistent at that one structure and spin, from HSE06's orbitals. The contact term includes VASP's perturbative term for the core's polarisation at F and O, which VASP finds with a GGA's potential in every method. It leaves out the frozen core's polarisation at Al and Ge. The calculation is scalar-relativistic, with no spin–orbit coupling, and so has no g shift and no orbital term. It has no vibrations either. Nuclear spins, moments and abundances are from EasySpin's table, after Stone (IAEA INDC(NDS)-0658 and 0650).", "lab_check": "For nuclei other than transition-metal guests' own, the method passed its check against 73 measured couplings of 45 centres: HSE06's median error in a coupling's size was 7%, with 65 within 30%. DD-PBE0's was 7%, r²SCAN's 10% and PBEsol's 19%. HSE06's median error in 16 measured quadrupole couplings' sizes was 8%, and 58 of 71 centres had the point group of their source's model. Signs weren't checked, and many of the measured values were read from abstracts or from others' tables. Another 8 measured centres have no finished calculation.", "known_error": "In tests in HSE06 on a few centres, the largest coupling of the atom with the most spin changed by up to 7% in a cell twice as large (5 centres, in SiC, AlN, Si₃N₄ and HfO₂), by up to 3% with a higher cutoff and finer grids (9 centres), and by under 1% when relaxed further (10). In the first two of those tests, weaker couplings changed by up to 11% and 6%. All of those were at the Γ point. For five more centres in smaller cells of InGaZnO₄, In₂O₃ and ZnO, three of them at a mean-value point, the higher cutoff and finer grids changed none by over 4%. In narrower gaps the spin reaches further, and the errors are larger: for Se⁺ in Si, in PBEsol, 512 sites on a mesh changed the nearest Si's coupling by about 20%, and a weaker one by over a factor of two. Each PAW file was tested on a few small radicals or free ions, against all-electron X2C in PySCF in the same functional, with the coupling's operator by our own code. Each isotope below has VASP's error in a for the worst test with s-like spin, and for the worst with pure p or d spin, whose a comes from polarisation alone, where there was such a test. Those errors are percentages of the all-electron HSE06 value, and a positive one lies on the side away from zero. With p or d spin, much of r²SCAN's and PBEsol's difference from HSE06 in a is this error in the core's treatment, so b and the atoms' spins compare the functionals more fairly. The field gradients weren't tested in that way. Quadrupole couplings of B, Zn, Ga, Ge and In may be somewhat off. Searching 61 defects again, with three times the random moves, found a lower state at 7 of their 183 stable charges (4%).", "definitions": "Couplings are for H = S·A·I, with the state's whole spin S, and include the sign of the isotope's magnetic moment. The isotropic part a is the contact term. The axial part b is half of the dipolar principal value of largest size, so an axial tensor has a + 2b along its axis and a − b across it. At g = 2, 28.0 MHz splits a line by 1 mT. Vzz is the electric field gradient's principal value of largest size, and η is |Vxx − Vyy|/|Vzz|. In the methods other than HSE06, b and Vzz are from the principal values whose axes lie nearest to HSE06's. An atom's spin is the net spin, in electrons, of all the space that is nearer to it than to any other atom, so a vacancy's is shared among its neighbours. The parts by angular momentum are those within its PAW sphere, which misses much of a diffuse orbital and can take in some of a neighbour's. Places are in Å from the defect's middle. They and the axes are in the Cartesian frame of the primitive cell below. A small v is a vacancy.", "notes": ["In the search this charge was never the lowest, at any Fermi level in the gap, so it would be seen only out of equilibrium, as after light or irradiation.", "The quadrupole coupling of Al may be somewhat too small, through its PAW file."], "structure_in_HSE06": {"in_words": "One F lies 0.55 Å from a 2-fold site of O, with 1 Al at 1.73 Å, 1 Ge at 2.29 Å and 4 O at 2.66 to 2.86 Å. One Al lies on a 4-fold site of Ge, with 3 O at 1.72 to 1.74 Å and 1 F at 1.73 Å. Those two atoms are 1.73 Å apart.", "atoms_as_element_x_y_z_spin": ["F -0.63 0.56 -0.17 0.12", "Al 0.63 -0.56 0.17 0.00", "O -0.27 -1.95 0.63 0.00", "O 1.64 -0.02 1.47 0.00", "O 1.60 -0.81 -1.26 0.02", "Ge 0.05 1.96 -1.84 0.48"]}, "spin_on_all_atoms_by_element": {"HSE06": {"Al": 0.0, "F": 0.12, "Ge": 0.51, "O": 0.37}, "DD-PBE0": {"Al": 0.0, "F": 0.12, "Ge": 0.52, "O": 0.36}, "r²SCAN": {"Al": 0.0, "F": 0.12, "Ge": 0.49, "O": 0.39}, "PBEsol": {"Al": 0.0, "F": 0.11, "Ge": 0.45, "O": 0.43}}, "isotopes": {"¹⁹F": {"I": "1/2", "γ/2π_MHz/T": 40.078, "natural_abundance_percent": 100.0, "tests_on_radicals": {"with s-like spin": {"all_electron_a_in_HSE06_MHz": 999, "VASP's_error_percent": {"HSE06": -1, "r²SCAN": 7, "PBEsol": 0}}, "with pure p spin": {"all_electron_a_in_HSE06_MHz": 153, "VASP's_error_percent": {"HSE06": 32, "r²SCAN": 205, "PBEsol": 59}}, "VASP's_error_in_b_in_HSE06_percent": 1}}, "²⁷Al": {"I": "5/2", "γ/2π_MHz/T": 11.103, "Q_barn": 0.1466, "natural_abundance_percent": 100.0, "tests_on_radicals": {"with s-like spin": {"all_electron_a_in_HSE06_MHz": 640, "VASP's_error_percent": {"HSE06": -1, "r²SCAN": -5, "PBEsol": 0}}, "with pure p spin": {"all_electron_a_in_HSE06_MHz": -118, "VASP's_error_percent": {"HSE06": 4, "r²SCAN": 11, "PBEsol": -4}}, "VASP's_error_in_b_in_HSE06_percent": 0}}, "⁷³Ge": {"I": "9/2", "γ/2π_MHz/T": -1.49, "Q_barn": -0.19, "natural_abundance_percent": 7.73, "tests_on_radicals": {"with s-like spin": {"all_electron_a_in_HSE06_MHz": -209, "VASP's_error_percent": {"HSE06": -3, "r²SCAN": -4, "PBEsol": 0}}, "with pure p spin": {"all_electron_a_in_HSE06_MHz": -60.2, "VASP's_error_percent": {"HSE06": -12, "r²SCAN": -18, "PBEsol": 1}}, "VASP's_error_in_b_in_HSE06_percent": -1}}, "¹⁷O": {"I": "5/2", "γ/2π_MHz/T": -5.774, "Q_barn": -0.0256, "natural_abundance_percent": 0.038, "tests_on_radicals": {"with s-like spin": {"all_electron_a_in_HSE06_MHz": -275, "VASP's_error_percent": {"HSE06": 3, "r²SCAN": 15, "PBEsol": 6}}, "with pure p spin": {"all_electron_a_in_HSE06_MHz": -58.8, "VASP's_error_percent": {"HSE06": 5, "r²SCAN": 69, "PBEsol": 19}}, "VASP's_error_in_b_in_HSE06_percent": 2}}}, "about_the_shells": "No symmetry was imposed on the runs. The approximate point group has those of the crystal's operations that keep the nearby atoms within 0.07 Å (0.2 Å in a flexible network, if its bonds match), and the main spins and their couplings within 15%, in HSE06 or on a mesh if one was run. Spins and tensors are averaged over it, since the supercell and its k-point often have less symmetry than the defect. Where they split like nuclei by more than that, the group found is too low. A shell is the nuclei of one element that lie about as far from the defect's middle and whose principal values match within about 5% of the largest, by symmetry or by chance. Its values are their mean, and its place, neighbours and axis are those of one of them. Only the defect's own atoms, those with the most spin and the most strongly coupled are given, and none that lies nearly as close to the defect's image in the next cell. The values are for one frozen structure, whose spin can be gathered on fewer atoms than ESR finds. A real centre that hops or tunnels between like distortions shows their average, and one on another of the host's sites may differ.", "approximate_point_group": "C1", "shells": [{"nucleus": "¹⁹F", "count": 1, "role": "the defect's own", "place_Å": "-0.63 0.56 -0.17", "from_the_nearest_atom_with_the_most_spin_Å": 2.29, "neighbours": "1 Al at 1.73 Å", "spin_on_each_atom": {"HSE06": 0.12, "DD-PBE0": 0.12, "r²SCAN": 0.117, "PBEsol": 0.113}, "spin_in_its_sphere_in_HSE06": {"s": 0.008, "p": 0.077}, "isotropic_a_MHz": {"HSE06": 808, "DD-PBE0": 848, "r²SCAN": 807, "PBEsol": 661}, "core's_part_of_a_in_HSE06_MHz": -110, "axial_b_MHz": {"HSE06": 176, "DD-PBE0": 178, "r²SCAN": 176, "PBEsol": 161}, "principal_values_in_HSE06_MHz": [1160, 632, 631], "axis_of_b_in_HSE06": "-0.50 -0.54 0.68"}, {"nucleus": "²⁷Al", "count": 1, "role": "the defect's own", "place_Å": "0.63 -0.56 0.17", "from_the_nearest_atom_with_the_most_spin_Å": 3.28, "neighbours": "3 O at 1.72 to 1.74 Å and 1 F at 1.73 Å", "spin_on_each_atom": {"HSE06": 0.003, "DD-PBE0": 0.003, "r²SCAN": 0.002, "PBEsol": 0.004}, "spin_in_its_sphere_in_HSE06": {"p": -0.001, "d": -0.001}, "isotropic_a_MHz": {"HSE06": 0.51, "DD-PBE0": -0.26, "r²SCAN": 1.34, "PBEsol": 3.95}, "axial_b_MHz": {"HSE06": 0.65, "DD-PBE0": 0.66, "r²SCAN": 0.57, "PBEsol": 0.57}, "principal_values_in_HSE06_MHz": [1.81, -0.38, 0.1], "axis_of_b_in_HSE06": "-0.37 0.80 -0.47", "quadrupole_coupling_eQVzz/h_MHz": {"HSE06": 6.35, "DD-PBE0": 6.43, "r²SCAN": 6.14, "PBEsol": 6.19}, "η_in_HSE06": 0.44}, {"nucleus": "⁷³Ge", "count": 1, "role": "the one with the most spin in HSE06", "place_Å": "0.05 1.96 -1.84", "neighbours": "3 O at 1.79 Å", "spin_on_each_atom": {"HSE06": 0.48, "DD-PBE0": 0.496, "r²SCAN": 0.459, "PBEsol": 0.396}, "spin_in_its_sphere_in_HSE06": {"s": 0.238, "p": 0.141, "d": 0.004}, "isotropic_a_MHz": {"HSE06": -862, "DD-PBE0": -889, "r²SCAN": -824, "PBEsol": -728}, "axial_b_MHz": {"HSE06": -17.1, "DD-PBE0": -18.1, "r²SCAN": -16.0, "PBEsol": -12.8}, "principal_values_in_HSE06_MHz": [-896, -845, -844], "axis_of_b_in_HSE06": "0.26 -0.67 0.69", "quadrupole_coupling_eQVzz/h_MHz": {"HSE06": 15.5, "DD-PBE0": 16.9, "r²SCAN": 15.2, "PBEsol": 13.8}, "η_in_HSE06": 0.62}, {"nucleus": "¹⁷O", "count": 1, "place_Å": "1.56 2.54 -2.64", "from_the_nearest_atom_with_the_most_spin_Å": 1.79, "neighbours": "2 Ge at 1.73 to 1.79 Å", "spin_on_each_atom": {"HSE06": 0.136, "DD-PBE0": 0.135, "r²SCAN": 0.137, "PBEsol": 0.135}, "spin_in_its_sphere_in_HSE06": {"s": 0.012, "p": 0.108}, "isotropic_a_MHz": {"HSE06": -100, "DD-PBE0": -102, "r²SCAN": -104, "PBEsol": -91.5}, "core's_part_of_a_in_HSE06_MHz": 17.5, "axial_b_MHz": {"HSE06": -22.5, "DD-PBE0": -22.6, "r²SCAN": -22.7, "PBEsol": -20.9}, "principal_values_in_HSE06_MHz": [-145, -78.3, -77.2], "axis_of_b_in_HSE06": "0.48 0.69 -0.54", "quadrupole_coupling_eQVzz/h_MHz": {"HSE06": -6.62, "DD-PBE0": -6.65, "r²SCAN": -6.38, "PBEsol": -6.42}, "η_in_HSE06": 0.8}, {"nucleus": "¹⁷O", "count": 1, "place_Å": "-0.93 1.33 -3.20", "from_the_nearest_atom_with_the_most_spin_Å": 1.79, "neighbours": "2 Ge at 1.72 to 1.79 Å", "spin_on_each_atom": {"HSE06": 0.067, "DD-PBE0": 0.066, "r²SCAN": 0.065, "PBEsol": 0.067}, "spin_in_its_sphere_in_HSE06": {"s": 0.011, "p": 0.046}, "isotropic_a_MHz": {"HSE06": -96.1, "DD-PBE0": -95.7, "r²SCAN": -96.5, "PBEsol": -95.1}, "core's_part_of_a_in_HSE06_MHz": 6.21, "axial_b_MHz": {"HSE06": -10.1, "DD-PBE0": -10.2, "r²SCAN": -9.92, "PBEsol": -9.32}, "principal_values_in_HSE06_MHz": [-116, -86.3, -85.7], "axis_of_b_in_HSE06": "0.25 0.02 0.97", "quadrupole_coupling_eQVzz/h_MHz": {"HSE06": -7.92, "DD-PBE0": -7.93, "r²SCAN": -7.71, "PBEsol": -7.76}, "η_in_HSE06": 0.42}, {"nucleus": "¹⁷O", "count": 1, "place_Å": "-0.72 3.49 -1.32", "from_the_nearest_atom_with_the_most_spin_Å": 1.79, "neighbours": "2 Ge at 1.73 to 1.79 Å", "spin_on_each_atom": {"HSE06": 0.088, "DD-PBE0": 0.087, "r²SCAN": 0.087, "PBEsol": 0.088}, "spin_in_its_sphere_in_HSE06": {"s": 0.007, "p": 0.07}, "isotropic_a_MHz": {"HSE06": -61.2, "DD-PBE0": -61.9, "r²SCAN": -63.1, "PBEsol": -59.0}, "core's_part_of_a_in_HSE06_MHz": 11.4, "axial_b_MHz": {"HSE06": -15.0, "DD-PBE0": -15.1, "r²SCAN": -14.9, "PBEsol": -13.9}, "principal_values_in_HSE06_MHz": [-91.3, -46.8, -45.6], "axis_of_b_in_HSE06": "-0.37 0.90 -0.24", "quadrupole_coupling_eQVzz/h_MHz": {"HSE06": -7.21, "DD-PBE0": -7.25, "r²SCAN": -6.95, "PBEsol": -6.98}, "η_in_HSE06": 0.65}, {"nucleus": "¹⁷O", "count": 1, "place_Å": "1.60 -0.81 -1.26", "from_the_nearest_atom_with_the_most_spin_Å": 3.23, "neighbours": "1 Ge at 1.71 Å and 1 Al at 1.74 Å", "spin_on_each_atom": {"HSE06": 0.02, "DD-PBE0": 0.021, "r²SCAN": 0.019, "PBEsol": 0.019}, "spin_in_its_sphere_in_HSE06": {"s": 0.003, "p": 0.004}, "isotropic_a_MHz": {"HSE06": -23.5, "DD-PBE0": -23.2, "r²SCAN": -25.9, "PBEsol": -25.7}, "core's_part_of_a_in_HSE06_MHz": 0.24, "axial_b_MHz": {"HSE06": -1.1, "DD-PBE0": -1.17, "r²SCAN": -1.12, "PBEsol": -0.83}, "principal_values_in_HSE06_MHz": [-25.7, -22.5, -22.4], "axis_of_b_in_HSE06": "-0.44 0.84 -0.30", "quadrupole_coupling_eQVzz/h_MHz": {"HSE06": -6.8, "DD-PBE0": -6.82, "r²SCAN": -6.61, "PBEsol": -6.61}, "η_in_HSE06": 0.29}, {"nucleus": "¹⁷O", "count": 1, "place_Å": "2.20 2.57 0.57", "from_the_nearest_atom_with_the_most_spin_Å": 3.29, "neighbours": "2 Ge at 1.73 to 1.76 Å", "spin_on_each_atom": {"HSE06": 0.014, "DD-PBE0": 0.014, "r²SCAN": 0.013, "PBEsol": 0.013}, "spin_in_its_sphere_in_HSE06": {"s": 0.001, "p": 0.003}, "isotropic_a_MHz": {"HSE06": -12.4, "DD-PBE0": -11.8, "r²SCAN": -14.8, "PBEsol": -15.7}, "core's_part_of_a_in_HSE06_MHz": 0.24, "axial_b_MHz": {"HSE06": -0.83, "DD-PBE0": -0.88, "r²SCAN": -0.84, "PBEsol": -0.55}, "principal_values_in_HSE06_MHz": [-14.0, -11.6, -11.5], "axis_of_b_in_HSE06": "0.62 0.33 0.72", "quadrupole_coupling_eQVzz/h_MHz": {"HSE06": -7.57, "DD-PBE0": -7.6, "r²SCAN": -7.31, "PBEsol": -7.31}, "η_in_HSE06": 0.57}], "agreement_between_methods": {"about": "Each is against HSE06. The overlap is 1 − Σ|s − s′|/Σ(|s| + |s′|) over all atoms, and is 1 where their spins are the same. The counts and the mean are over the shells above that have a principal value of 5 MHz or more in HSE06, and the mean is of the changes' sizes, in the principal value whose axis lies nearest to that of HSE06's largest.", "DD-PBE0": {"overlap_of_the_atoms'_spins": 0.98, "shells_with_the_same_sign_of_a": "7 of 7", "same_strongest_shell": true, "mean_change_in_the_largest_principal_value_percent": 2}, "r²SCAN": {"overlap_of_the_atoms'_spins": 0.97, "shells_with_the_same_sign_of_a": "7 of 7", "same_strongest_shell": true, "mean_change_in_the_largest_principal_value_percent": 5}, "PBEsol": {"overlap_of_the_atoms'_spins": 0.9, "shells_with_the_same_sign_of_a": "7 of 7", "same_strongest_shell": true, "mean_change_in_the_largest_principal_value_percent": 10}}, "host_crystal": {"space_group": "P3_121", "primitive_cell_Å": ["4.9873 0.0000 0.0000", "-2.4936 4.3191 0.0000", "0.0000 0.0000 5.6746"], "supercell_matrix": [[0, 1, -2], [2, -1, 0], [-3, -2, 0]], "nearest_image_Å": 12.4}, "run_times": ["a rough start in PBEsol or PBEsol+U, an HSE06 relaxation, and the couplings in HSE06 and then in the three other methods, in VASP (126 atoms): 7,046 s on 16 vCPUs (AMD EPYC)."]}